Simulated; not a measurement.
{"material": "amorphous Si₄₀N₃₀C₁₉H₁₁ at 2.540 g/cm³", "family": "covalent amorphous films", "design": {"base": "Si", "second": "H", "second_percent": 11, "third": "N", "third_percent": 30, "fourth": "C", "fourth_percent": 19, "packing": 92}, "nominal_atomic_percent": {"C": 19.0, "H": 11.0, "N": 30.0, "Si": 40.0}, "method": "One cell of this glass, which learned potentials quenched from the melt and DFT then relaxed. One cell's values scatter about the glass's. Springs hindered gas molecules from forming while it was hot, and where there is Si they also hinder any O from bonding to C or H. The density is an input. So fast a quench leaves far more dangling bonds than a real film has, and the composition may really crystallise or unmix. VASP then calculated the cells in r²SCAN+rVV10 at one k-point, without spin. A cell counts as relaxed if no force is over 0.15 eV/Å. A learned potential proposes how the ions follow a strain or a field, and directions in which it slides are pinned. That can leave one cell's modulus a fifth too high. The moduli are Voigt's averages, an upper bound. Neighbours are counted within 0.4 Å of the sum of their covalent radii but not across four-membered rings, and their means are over the atoms other than hydrogen. The mean bond length averages each kind of bond's median, and leaves out bonds to hydrogen. The formation energy is from the elements' crystals and molecules, whose runs had their own cutoff and k-meshes, with no correction. The electrons' responses are plain r²SCAN's. The spectrum is of independent electrons on a finer mesh, with the empty bands raised by HSE06's shift. The index is at 633 nm, from ε∞ in a finite field, with that spectrum's dispersion. A defect's absorption can pull a cell's index below √ε∞.", "check_against_measurements": {"summary": "Against measurements on deposited films, at their measured densities, this method's mean error, and its root-mean-square error in a change, were: Young's modulus 15% high and 31% (9 cases, and 4 with no value); index 31% high and 76% (10 cases, and 7 with no value); dielectric constant κ 4% low and 23% (13 cases, and 1 with no value). Over amorphous materials of all sorts, they were 1% high and 2% for 50 bond lengths, and 1% high and 13% for 53 coordination numbers. The index did no better than predicting no change. No formation energy or thermal conductivity was compared.", "properties": {"Young's modulus": {"bar": "missed, with an error in a change of 31%, against a bar of 22% and 143% for predicting no change", "least_change_taken_as_resolved": "37%"}, "dielectric constant κ": {"bar": "missed, with an error in a change of 23%, against a bar of 15% and 40% for predicting no change", "least_change_taken_as_resolved": "27%"}, "mean bond length": {"bar": "missed, with an error in a change of 2.7% among films, against a bar of 2% and 22% for predicting no change", "least_change_taken_as_resolved": "4%"}, "mean coordination number": {"bar": "missed, with an error in a change of 13% (15% among films), against a bar of 10% and 69% for predicting no change", "least_change_taken_as_resolved": "17%"}}, "failed": {"refractive index": "an error in a change of 76%, against a bar of 3.5% and 18% for predicting no change"}}, "atoms_in_the_cell": {"C": 20, "H": 12, "N": 32, "Si": 43}, "density_g_per_cm3": 2.54, "youngs_modulus_gpa": 202.938, "mean_coordination": 3.611, "mean_bond_length_angstrom": 1.818, "formation_energy_ev_per_atom": -0.472, "pressure_gpa": -5.529, "static_dielectric_constant": 8.407, "refractive_index": 2.24, "bulk_modulus_gpa": 110.305, "shear_modulus_gpa": 85.027, "electronic_dielectric_constant": 4.692, "hse06_gap_between_levels_at_gamma_ev": 1.762, "failures": [], "structure_from_the_learned_potential": {"cubic_cell_side_angstrom": 10.765, "positions_angstrom": {"C": [[2.291, 3.405, 5.204], [0.084, 6.922, 8.764], [3.146, 5.919, 3.67], [8.496, 5.653, 5.707], [5.416, 9.124, 2.719], [0.817, 2.138, 0.066], [0.617, 3.956, 2.632], [10.207, 1.225, 2.866], [7.785, 5.297, 8.645], [3.173, 7.619, 8.671], [7.983, 8.546, 7.133], [5.433, 4.972, 6.526], [7.576, 3.076, 6.911], [0.056, 9.095, 0.66], [10.731, 9.777, 7.338], [2.537, 1.551, 2.793], [4.696, 3.894, 6.934], [0.433, 9.683, 3.923], [3.841, 0.871, 2.205], [0.937, 6.876, 1.822]], "H": [[8.679, 6.659, 6.111], [0.064, 1.566, 7.348], [2.338, 9.41, 6.193], [4.637, 9.259, 6.826], [1.41, 1.259, 10.526], [5.44, 1.148, 6.681], [3.899, 1.138, 5.071], [4.102, 0.001, 8.514], [5.04, 9.068, 3.757], [4.556, 0.756, 3.035], [0.55, 9.818, 10.763], [0.784, 9.959, 8.056]], "N": [[3.714, 6.54, 0.558], [2.258, 5.637, 6.862], [9.001, 3.009, 1.283], [6.21, 2.823, 1.712], [5.092, 4.509, 9.855], [4.829, 1.618, 10.368], [2.046, 4.879, 9.617], [10.232, 3.273, 5.739], [7.184, 5.283, 0.61], [0.388, 5.726, 4.491], [9.578, 6.248, 0.102], [7.233, 7.588, 4.243], [3.332, 3.549, 1.034], [9.098, 0.814, 5.642], [10.059, 3.922, 8.982], [2.688, 8.739, 2.198], [4.851, 3.321, 4.011], [8.865, 1.249, 8.527], [6.423, 5.11, 3.492], [4.835, 5.889, 5.649], [1.182, 0.89, 5.386], [1.716, 2.945, 7.728], [8.725, 8.783, 9.553], [8.058, 8.21, 1.467], [7.352, 2.618, 9.951], [6.557, 10.371, 9.366], [8.718, 0.287, 0.407], [8.037, 9.823, 4.028], [8.951, 5.865, 2.754], [8.117, 2.981, 3.946], [4.265, 9.474, 0.01], [5.993, 7.459, 9.63]], "Si": [[10.102, 4.923, 5.485], [8.529, 3.08, 8.581], [4.28, 7.818, 10.137], [7.306, 4.921, 6.936], [9.66, 8.422, 8.097], [8.332, 6.434, 1.224], [7.466, 3.526, 0.738], [4.802, 5.114, 4.081], [8.62, 2.479, 5.54], [3.451, 2.319, 4.306], [9.622, 2.976, 2.895], [0.968, 9.957, 5.707], [5.592, 2.854, 9.435], [0.968, 3.435, 9.289], [4.596, 2.262, 1.189], [9.451, 10.757, 4.075], [10.678, 5.692, 2.728], [9.516, 5.592, 9.245], [6.455, 5.73, 9.819], [9.727, 0.561, 7.237], [1.876, 6.312, 8.468], [7.811, 0.759, 9.769], [4.881, 10.734, 9.765], [2.825, 4.002, 6.861], [7.76, 6.005, 4.023], [2.804, 6.978, 2.043], [1.735, 4.664, 4.02], [7.112, 8.741, 2.87], [0.196, 7.276, 0.061], [1.784, 2.866, 1.575], [1.094, 0.703, 3.606], [3.529, 4.874, 10.652], [5.827, 2.459, 7.242], [7.769, 8.727, 5.376], [3.208, 6.519, 5.634], [9.881, 1.508, 0.958], [0.998, 2.43, 6.166], [7.124, 8.712, 8.864], [6.46, 3.387, 3.323], [9.008, 9.294, 0.419], [0.946, 8.718, 2.309], [3.517, 8.307, 7.082], [4.064, 9.737, 1.742]]}}, "structure_relaxed_by_dft": {"cubic_cell_side_angstrom": 10.765, "positions_angstrom": {"C": [[2.284, 3.39, 5.21], [0.087, 6.935, 8.771], [3.143, 5.919, 3.671], [8.52, 5.663, 5.716], [5.423, 9.111, 2.704], [0.808, 2.131, 0.06], [0.604, 3.957, 2.628], [10.195, 1.226, 2.847], [7.795, 5.242, 8.649], [3.167, 7.613, 8.68], [8.002, 8.545, 7.139], [5.44, 4.972, 6.527], [7.57, 3.075, 6.905], [0.062, 9.12, 0.655], [10.744, 9.779, 7.341], [2.526, 1.554, 2.784], [4.712, 3.888, 6.937], [0.398, 9.685, 3.924], [3.833, 0.866, 2.211], [0.939, 6.887, 1.812]], "H": [[8.686, 6.674, 6.125], [0.077, 1.561, 7.359], [2.332, 9.391, 6.165], [4.639, 9.226, 6.818], [1.418, 1.254, 10.536], [5.447, 1.172, 6.611], [3.906, 1.122, 5.053], [4.077, 10.762, 8.515], [5.065, 9.117, 3.754], [4.542, 0.739, 3.054], [0.539, 9.857, 10.758], [0.808, 9.971, 8.053]], "N": [[3.713, 6.529, 0.565], [2.238, 5.625, 6.859], [8.999, 3.016, 1.277], [6.207, 2.831, 1.716], [5.089, 4.492, 9.863], [4.813, 1.612, 10.38], [2.048, 4.876, 9.62], [10.235, 3.279, 5.759], [7.183, 5.283, 0.608], [0.4, 5.734, 4.482], [9.581, 6.251, 0.108], [7.244, 7.589, 4.245], [3.325, 3.546, 1.032], [9.108, 0.828, 5.635], [10.072, 3.937, 8.967], [2.688, 8.748, 2.212], [4.843, 3.318, 4.008], [8.864, 1.276, 8.523], [6.431, 5.102, 3.513], [4.822, 5.885, 5.656], [1.186, 0.887, 5.378], [1.734, 2.933, 7.736], [8.726, 8.783, 9.56], [8.074, 8.209, 1.473], [7.336, 2.617, 9.957], [6.547, 10.368, 9.362], [8.715, 0.294, 0.394], [8.036, 9.826, 4.032], [8.952, 5.87, 2.755], [8.133, 2.992, 3.949], [4.264, 9.473, 0.012], [5.991, 7.446, 9.617]], "Si": [[10.124, 4.933, 5.495], [8.504, 3.141, 8.588], [4.278, 7.812, 10.147], [7.312, 4.916, 6.914], [9.674, 8.424, 8.109], [8.329, 6.436, 1.223], [7.466, 3.525, 0.734], [4.803, 5.115, 4.087], [8.629, 2.49, 5.547], [3.443, 2.308, 4.303], [9.621, 2.985, 2.892], [0.958, 9.96, 5.706], [5.583, 2.836, 9.442], [0.976, 3.425, 9.284], [4.594, 2.261, 1.205], [9.444, 10.765, 4.066], [10.68, 5.701, 2.727], [9.529, 5.6, 9.247], [6.453, 5.718, 9.818], [9.72, 0.56, 7.242], [1.863, 6.306, 8.464], [7.81, 0.759, 9.752], [4.873, 10.735, 9.765], [2.839, 3.992, 6.853], [7.774, 6.008, 4.038], [2.812, 6.983, 2.062], [1.737, 4.644, 4.017], [7.118, 8.74, 2.87], [0.199, 7.291, 0.074], [1.77, 2.866, 1.569], [1.083, 0.712, 3.602], [3.525, 4.871, 10.652], [5.837, 2.452, 7.24], [7.762, 8.73, 5.378], [3.202, 6.518, 5.638], [9.879, 1.508, 0.948], [0.989, 2.413, 6.188], [7.131, 8.711, 8.858], [6.462, 3.382, 3.334], [9.008, 9.304, 0.418], [0.939, 8.741, 2.306], [3.518, 8.285, 7.086], [4.069, 9.732, 1.746]]}}, "run_times": ["melt and quenches on learned NEPs in LAMMPS, and an anneal on PET-MAD-S 1.6, 6 runs (106 to 108 atoms): 2,938 to 7,627 s each on 4 vCPUs (AMD EPYC, Intel Xeon).", "r²SCAN+rVV10 relaxation in VASP, 6 runs (106 to 108 atoms): 250 to 1,441 s each on 16 vCPUs (AMD EPYC, Intel Xeon).", "r²SCAN response to a field in VASP, 3 runs (107 to 108 atoms): 768 to 2,772 s each on 16 vCPUs (AMD EPYC).", "r²SCAN+rVV10 force constants in VASP, 3 runs (107 to 108 atoms): 431 to 904 s each on 16 vCPUs (AMD EPYC, Intel Xeon).", "r²SCAN+rVV10 elastic constants in VASP, 6 runs (106 to 108 atoms): 619 to 1,175 s each on 16 vCPUs (AMD EPYC, Intel Xeon).", "HSE06 levels in VASP, 4 runs (107 to 108 atoms): 88 to 128 s each on 16 vCPUs (AMD EPYC, Intel Xeon).", "r²SCAN optical spectrum in VASP, 4 runs (107 to 108 atoms): 258 to 468 s each on 16 vCPUs (AMD EPYC, Intel Xeon).", "r²SCAN response to a field in VASP, with no result: 100 s on 16 vCPUs (AMD EPYC)."]}